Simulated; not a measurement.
{"material": "amorphous SiO₂/largely crystalline HfO₂ with an oxide layer of 75% V and 25% Ti", "family": "dipole layers between amorphous silica and largely crystalline hafnia", "design": {"dopant": "V", "codopant": "Ti", "share": 25}, "added_cations_1e14_per_cm2": {"Ti": 1.81, "V": 5.44}, "method": "Learned potentials made this structure. NEP89 quenched the two films, and PET-MAD relaxed them, and then, with every mass set to 25 u, melted the middle of the stack at 5000 K, held it at 3200 K for 4.5 ps, cooled it to 1400 K in 9 ps and then to 100 K, and relaxed it. r²SCAN in our DFT code at 500 eV (PAW, Γ point, dipole correction) then relaxed it for up to 12 steps, towards 0.12 eV/Å. Atoms tagged 0 stayed where the potentials put them, and those tagged 2 moved as one body. The undoped stacks' and crystalline oxides' values were calculated beforehand in our DFT code, with the same PAW files. A threshold shift is the vacuum step of a blank, which is the same stack with a layer of HfO₂, less this stack's.", "check_against_measurements": {"summary": "This method missed its check against measured shifts twice. At first, against the stack with no layer, only three of La, Al, Y, Mg and Sc had the right sign, where four were asked. The blank was brought in after that, and Ti, Ta, Sr and three lanthanides were tried, the last with Y standing in for them in the melt. Differences between layers were then 0.32 V off (root mean square), where 0.25 was allowed and predicting no change gives 0.44. Against the blank, ten of the 11 shifts were too negative, and two of the three measured as positive weren't reproduced. The most negative shift was about twice the largest reported for it, and for the four new elements with negative measured shifts, differences were no better than predicting none. So the check supports a large change's direction, and not its size. Most measured doses are unknown, and two values are inferred from abstracts. The other elements, and the gap, thickness and energy, are unchecked.", "properties": {"threshold shift": {"bar": "missed, with differences between layers 0.32 V off, where 0.25 was allowed and predicting no change gives 0.44, and two of three measured positive shifts not reproduced", "least_change_taken_as_resolved": "0.75 V"}}}, "limits": "There is no silicon channel, gate metal or fixed charge, and the layer was put at the interface by hand. The potentials have no explicit long-range electrostatics. PET-MAD's energies favour large dipoles more than r²SCAN's do, so it probably exaggerates differences between layers. The slab's free faces can set its gap. The melt's height is fixed by an assumed volume for each oxide, which the added thickness mostly repeats.", "zero_of_the_shifts": "The blank only adds HfO₂ to HfO₂, which should shift nothing, yet its vacuum step lies 0.26 ± 0.05 V from that of the stack with no layer, for an unknown cause. So the zero of these shifts is unsure by about that much, and those from the blank were mostly more negative than the measured ones. This layer's mean shift is negative from the blank and positive from the stack with no layer, so the calculation doesn't show which way it moves a threshold.", "cells": 125, "threshold_shift_V": {"mean": -0.222, "standard_error": 0.061}, "added_thickness_angstrom": {"mean": 3.41, "standard_error": 0.027}, "slab_gap_r2SCAN_plus_HSE06_opening_eV": {"mean": 3.163, "standard_error": 0.053}, "energy_per_cation_from_crystalline_oxide_eV": {"mean": -0.128, "standard_error": 0.028}, "single_cells_shifts_V": [-0.44, -0.78, -0.65, -1.45, -1.02, 0.26, 0.09, -0.63, 0.11, 0.35, 0.17, -0.16, -0.55, -0.03, -0.15, -0.03, -1.13, 0.06, 0.51, -0.62, -0.92, 0.44, -0.13, -0.09, -0.5, 0.3, -0.05, -0.21, 0.31, 0.53, 0.1, -0.71, -0.17, 0.3, 1.22, -0.8, -0.6, -0.81, -1.65, -0.82, 0.8, 0.81, -0.36, -0.17, -0.71, 0.75, -0.3, -0.77, -0.53, -0.03, -0.73, -2.12, 0.52, 0.92, 0.51, 0.17, -0.25, 0.11, 0.31, -0.65, 0.39, -1.85, 0.78, -0.39, 0.02, -0.93, 0.3, -0.26, -0.58, -0.11, -0.07, 0.78, -0.14, 0.65, -0.95, -0.01, 0.42, -0.1, -0.7, -1.15, -0.06, 0.1, -1.01, -0.24, -0.32, -1.03, 0.39, -0.81, 0.94, -0.88, 0.21, -0.3, -0.5, -0.24, 0.52, -0.61, -0.25, -0.48, -0.97, -0.92, 0.85, -1.71, 0.46, -0.93, -0.33, 0.31, -1.03, -0.24, 0.24, -0.97, -0.65, -0.39, 0.27, 0.89, 0.17, 0.97, -1.42, 0.05, -0.12, 0.88, -0.51, -2.23, 0.64, 0.35, -0.93], "report": "Means over 125 cells, each ± its standard error. Learned potentials melted, quenched and relaxed them, and r²SCAN relaxed their middles further.\nLeft out: 2 because the gap was under 0.2 eV; 1 because an atom of the melt reached an outer face.\nThreshold shift from the blank: −0.22 ± 0.06 V. Single cells scatter by 0.68 V, with quartiles of −0.70, −0.17 and +0.30 V.\nThat is a dipole of −0.08 ± 0.02 D for each added cation, counted positive where the hafnia's side is positive.\nFrom the stack with no layer, the shift would be +0.06 ± 0.07 V. The check against measurements didn't settle which zero is better.\nFormal ionic charges on the same atoms, with no electronic screening, would give −0.97 ± 0.38 V from the blank.\nIn 4 of the cells, HSE06 at fixed atoms moves the shift by −0.06 ± 0.01 V. That isn't included.\nMeasured with Ti alone, in other stacks: about +0.25 V for 1 nm of its oxide (Maeng et al., Applied Physics Letters 96, 082905, 2010).\nNo measured shift was compared for V.\nTi: effective coordination number 4.3, with Ti–O bonds of 1.86 Å. Of its oxygens, 25% also bind Si and 48% Hf. Its depths have a standard deviation of 2.0 Å.\nV: effective coordination number 3.9, with V–O bonds of 1.72 Å. Of its oxygens, 19% also bind Si and 54% Hf. Its depths have a standard deviation of 1.9 Å.\nAgainst the stack with no layer, Si–O–Si bridges change by +0.1 ± 0.2 a cell, and oxygens on just one Si by −0.1 ± 0.4. Against the blank, whose HfO₂ itself opens about two bridges, they change by +2.1 ± 0.2 and −4.2 ± 0.4.\nThickness added to the stack with no layer: +3.41 ± 0.03 Å. The melt was held 3.13 Å taller, by an assumed 43.2 Å³ for each added cation with its oxygen, so this thickness mostly repeats an input.\nGap of the whole slab: 3.16 ± 0.05 eV, against 5.09 in the blank. It is r²SCAN's mean of 1.98 eV, plus the 1.19 eV that HSE06 adds in 4 of the cells.\nIn r²SCAN the highest filled state lies 95% on O, with 44% in the two unmelted outer layers. In r²SCAN the lowest empty state lies 71% on V, 25% on O, with 0% in the two unmelted outer layers. A state's shares are as our DFT code divides it among the atoms, and another division would give other shares.\nEnergy to take in a cation from TiO₂ (space group 136, relaxed in r²SCAN in VASP) and V₂O₅ (space group 59, relaxed in r²SCAN in VASP): −0.13 ± 0.03 eV. It includes what the fast quench leaves in the glass.\nr²SCAN's root mean square force on the melted atoms was 0.18 eV/Å before it relaxed them. The largest force left in a cell has a median of 0.10 eV/Å, and is at most 1.05.", "run_times": ["melt and quench of 2 cells with the learned potential PET-MAD, 64 runs (171 atoms): 2,806 to 5,474 s each on 4 vCPUs (AMD EPYC, Intel Xeon).", "r²SCAN relaxation in our DFT code, 127 runs (171 atoms): 115 to 875 s each on 16 vCPUs (AMD EPYC, Intel Xeon).", "HSE06 single point in our DFT code, 4 runs (171 atoms): 516 to 1,240 s each on 16 vCPUs (AMD EPYC, Intel Xeon)."]}